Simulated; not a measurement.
{"material": "amorphous Al₂Mg₂O₅ on Ga₂AsP", "family": "amorphous insulators on silicon, germanium and other cubic channels", "design": {"channel": "Ga2AsP", "host": "Al", "guest": "Mg", "share": 0.5, "nitrogen": 0}, "what": "one periodic stack of amorphous Al₂Mg₂O₅ and Ga₂AsP(001), with two interfaces", "formula": "Al34Ga48Mg34As20O97P20", "method": "A stack is periodic, with two abrupt interfaces on Ga₂AsP(001), and has no native oxide, interlayer, hydrogen or fixed charge. Both of the channel's faces end in Ga. The insulator has just enough extra anions to take the electrons of the faces' cut bonds. The channel is an unstrained, ordered cell of eight atoms, and not a random alloy. The insulator was melted and quenched between the faces by the learned potential PET-MAD, with every mass set to 25 u, under restraints that keep the channel whole, its back bonds free of anions, the anions apart and the film unpolarised. Then r²SCAN relaxed it for up to about eight steps at one k-point, with the channel's inner planes held, and lined up the two sides by the potentials at their atoms. The insulator's edges are medians over 6 cells of the glass alone, which PET-MAD quenched and r²SCAN relaxed. They are from PBE0 with 1/ε∞ of exact exchange, in one snapshot of PET-MAD's zero-point and 300 K vibrations. The channel's edges are HSE06's at r²SCAN's lattice, with the valence edge raised as spin–orbit coupling raises r²SCAN's. The code is our DFT code, but for the channel's lattice and spin–orbit shift and the glass's ε∞, which are VASP's.", "check_against_measurements": {"summary": "This method failed its check, against internal photoemission from one group on 12 channels and photoemission from seven groups on silicon. Between channels, a change in the insulator's conduction edge over the channel's valence edge was 0.68 eV off (root mean square), where 0.5 was allowed and predicting no change gives 0.70. A change of insulator was 0.69 eV off for electrons, against 0.64, and 0.87 for holes, against 0.92. Without silica, both were about twice as far off as predicting no change. Against internal photoemission, the conduction edges of insulators other than silica lay 0.5 eV too low on silicon, on average, and 0.5 eV too high on germanium. Barriers for holes were 0.7 eV too high on average, and Al₂O₃'s and HfO₂'s on silicon 0.9 to 2.3 eV too high. Nine of the alloy channels weren't compared, SiGe among them. The channel's gap, which the barrier for electrons subtracts, is unchecked, as are the density, the permittivity and the bonds.", "properties": {}}, "caveats": ["The potential feels no long-range field, and it sets where the ions near the interface end up, and so the interface's dipole. Melting eight pairs again in r²SCAN moved their mean barriers by up to 0.7 eV, and the standard errors leave that out.", "A stack has a gap if r²SCAN gives it over 0.3 eV at its one k-point. The others are averaged in, and the mean is unsound if they are the majority.", "By our own rule, a cell is partly crystallised if its cations' strongest Bragg peak is over half a perfect crystal's. Glassy ones have 0.15 to 0.4 of it, and some lie between.", "The hybrid's gaps of these glasses can miss those of real films by about 2 eV either way. Silica's is 9.9 eV against a measured 8.9 (Afanas'ev and Stesmans, 2000)."], "this_stack": {"electron_barrier_ev": 1.221, "hole_barrier_ev": 3.555, "r2scan_gap_at_one_k_point_ev": 2.02}, "mean_of_all_stacks": {"electron_barrier_ev": 1.411, "hole_barrier_ev": 3.367, "percent_with_a_gap": 100.0}, "partly_crystallised": false, "strongest_bragg_peak_of_the_cations": 0.267, "mean_atom_of_the_channel_faces": {"bonds_to_insulator_anions": 2.0, "bonds_to_insulator_cations": 0.312, "bonds_along_the_face": 0.0, "share_with_under_four_bonds": 0.0}, "largest_force_left_ev_angstrom": 0.077, "quench_ps": 14.4, "structure_from_learned_potential": {"lattice_angstrom": [[11.115, 0.0, 0.0], [0.0, 11.115, 0.0], [0.0, 0.0, 31.572]], "sites_fractional": [["Ga", 0.9669, 0.9535, 0.446], ["Ga", 0.2651, 0.2725, 0.435], ["Ga", 0.0351, 0.5181, 0.4444], ["Ga", 0.2452, 0.7566, 0.4366], ["Ga", 0.5085, 0.0386, 0.4381], ["Ga", 0.7305, 0.2218, 0.4385], ["Ga", 0.4851, 0.4642, 0.4418], ["Ga", 0.7374, 0.7758, 0.448], ["P", 0.1264, 0.3845, 0.3951], ["As", 0.3722, 0.1349, 0.3903], ["P", 0.1186, 0.8773, 0.3966], ["As", 0.3875, 0.6268, 0.4001], ["P", 0.6289, 0.3707, 0.3961], ["As", 0.8778, 0.1105, 0.3977], ["P", 0.6267, 0.8915, 0.3979], ["As", 0.8677, 0.6251, 0.4057], ["Ga", 0.0051, 0.2491, 0.3531], ["Ga", 0.2433, 0.0008, 0.3514], ["Ga", 0.9973, 0.7432, 0.3545], ["Ga", 0.2517, 0.5079, 0.3522], ["Ga", 0.5087, 0.2543, 0.35], ["Ga", 0.7471, 0.0003, 0.3508], ["Ga", 0.5114, 0.7559, 0.354], ["Ga", 0.7493, 0.5029, 0.3546], ["P", 0.125, 0.125, 0.308], ["As", 0.375, 0.375, 0.308], ["P", 0.125, 0.625, 0.308], ["As", 0.375, 0.875, 0.308], ["P", 0.625, 0.125, 0.308], ["As", 0.875, 0.375, 0.308], ["P", 0.625, 0.625, 0.308], ["As", 0.875, 0.875, 0.308], ["Ga", 0.0044, 0.0, 0.264], ["Ga", 0.2456, 0.25, 0.264], ["Ga", 0.0044, 0.5, 0.264], ["Ga", 0.2456, 0.75, 0.264], ["Ga", 0.5044, 0.0, 0.264], ["Ga", 0.7456, 0.25, 0.264], ["Ga", 0.5044, 0.5, 0.264], ["Ga", 0.7456, 0.75, 0.264], ["P", 0.125, 0.375, 0.22], ["As", 0.375, 0.125, 0.22], ["P", 0.125, 0.875, 0.22], ["As", 0.375, 0.625, 0.22], ["P", 0.625, 0.375, 0.22], ["As", 0.875, 0.125, 0.22], ["P", 0.625, 0.875, 0.22], ["As", 0.875, 0.625, 0.22], ["Ga", 0.0044, 0.25, 0.176], ["Ga", 0.2456, 0.0, 0.176], ["Ga", 0.0044, 0.75, 0.176], ["Ga", 0.2456, 0.5, 0.176], ["Ga", 0.5044, 0.25, 0.176], ["Ga", 0.7456, 0.0, 0.176], ["Ga", 0.5044, 0.75, 0.176], ["Ga", 0.7456, 0.5, 0.176], ["P", 0.125, 0.125, 0.132], ["As", 0.375, 0.375, 0.132], ["P", 0.125, 0.625, 0.132], ["As", 0.375, 0.875, 0.132], ["P", 0.625, 0.125, 0.132], ["As", 0.875, 0.375, 0.132], ["P", 0.625, 0.625, 0.132], ["As", 0.875, 0.875, 0.132], ["Ga", 0.9986, 0.0026, 0.0882], ["Ga", 0.2498, 0.2499, 0.0878], ["Ga", 0.0037, 0.4999, 0.0887], ["Ga", 0.2495, 0.7484, 0.0882], ["Ga", 0.5108, 0.9951, 0.0876], ["Ga", 0.7425, 0.2537, 0.0852], ["Ga", 0.5068, 0.4984, 0.0874], ["Ga", 0.7509, 0.7509, 0.0839], ["P", 0.1263, 0.3775, 0.0446], ["As", 0.3846, 0.122, 0.0456], ["P", 0.1227, 0.8762, 0.0481], ["As", 0.3849, 0.6274, 0.0423], ["P", 0.6173, 0.3753, 0.0399], ["As", 0.8689, 0.1228, 0.0387], ["P", 0.6297, 0.8863, 0.0358], ["As", 0.8819, 0.6177, 0.0408], ["Ga", 0.0263, 0.2271, 0.0025], ["Ga", 0.2433, 0.0029, 0.0073], ["Ga", 0.0261, 0.7423, 0.0018], ["Ga", 0.2299, 0.5221, 0.0023], ["Ga", 0.4959, 0.2393, 0.994], ["Ga", 0.7163, 0.0443, 0.987], ["Ga", 0.5346, 0.7311, 0.996], ["Ga", 0.7407, 0.5011, 0.996], ["O", 0.0319, 0.9902, 0.7608], ["O", 0.3893, 0.2604, 0.9491], ["O", 0.836, 0.2329, 0.4836], ["Al", 0.7776, 0.411, 0.661], ["O", 0.3078, 0.6523, 0.7136], ["Al", 0.4351, 0.4925, 0.8314], ["Al", 0.6141, 0.9804, 0.5778], ["Mg", 0.9476, 0.6816, 0.9034], ["O", 0.3207, 0.2793, 0.6568], ["O", 0.8072, 0.5471, 0.6348], ["Mg", 0.5287, 0.2941, 0.5073], ["O", 0.0919, 0.5599, 0.7984], ["O", 0.9613, 0.4708, 0.58], ["Al", 0.798, 0.1794, 0.5354], ["O", 0.639, 0.3933, 0.6301], ["Al", 0.9792, 0.2118, 0.6781], ["O", 0.4645, 0.7379, 0.9408], ["O", 0.7477, 0.043, 0.5566], ["Al", 0.7353, 0.2205, 0.7275], ["Mg", 0.173, 0.0181, 0.9206], ["Mg", 0.7634, 0.4452, 0.575], ["O", 0.9849, 0.9068, 0.6658], ["O", 0.2104, 0.0801, 0.5506], ["O", 0.2746, 0.9264, 0.9572], ["O", 0.4896, 0.9446, 0.778], ["Mg", 0.9274, 0.8092, 0.5386], ["O", 0.2178, 0.7201, 0.8887], ["Al", 0.1895, 0.1263, 0.8402], ["Al", 0.9061, 0.9235, 0.9241], ["Al", 0.0163, 0.1828, 0.8934], ["O", 0.4981, 0.9407, 0.6872], ["Mg", 0.5062, 0.851, 0.8952], ["Al", 0.0523, 0.056, 0.545], ["O", 0.4266, 0.2422, 0.558], ["O", 0.1066, 0.2489, 0.7106], ["Mg", 0.9605, 0.9538, 0.8248], ["O", 0.3735, 0.1455, 0.7273], ["O", 0.8716, 0.5753, 0.7561], ["Al", 0.0884, 0.4952, 0.5462], ["O", 0.8138, 0.7801, 0.703], ["O", 0.0591, 0.7446, 0.7324], ["O", 0.9176, 0.8426, 0.8762], ["Mg", 0.2372, 0.0059, 0.4911], ["O", 0.6077, 0.1927, 0.6963], ["O", 0.6866, 0.5939, 0.5589], ["O", 0.6149, 0.7386, 0.4853], ["O", 0.5582, 0.0918, 0.6159], ["Al", 0.6922, 0.9954, 0.8784], ["Al", 0.2429, 0.8246, 0.8481], ["O", 0.6684, 0.8541, 0.6059], ["O", 0.9266, 0.3228, 0.7853], ["O", 0.0243, 0.5268, 0.9059], ["O", 0.0537, 0.0003, 0.4926], ["O", 0.3387, 0.1073, 0.8195], ["Al", 0.2176, 0.3581, 0.6979], ["Al", 0.6247, 0.3123, 0.8167], ["O", 0.4036, 0.8426, 0.8446], ["O", 0.5654, 0.705, 0.7312], ["O", 0.262, 0.4537, 0.9493], ["Mg", 0.335, 0.2551, 0.7822], ["Al", 0.9649, 0.7599, 0.6863], ["O", 0.6569, 0.6325, 0.9754], ["O", 0.1831, 0.9659, 0.8605], ["Mg", 0.3692, 0.0627, 0.5842], ["O", 0.0319, 0.6593, 0.6507], ["O", 0.6848, 0.2667, 0.8645], ["O", 0.1597, 0.6602, 0.9788], ["O", 0.7996, 0.4197, 0.9477], ["O", 0.7401, 0.9859, 0.6707], ["Mg", 0.1021, 0.9769, 0.6258], ["Mg", 0.266, 0.2515, 0.5326], ["O", 0.8051, 0.6262, 0.8686], ["Al", 0.5345, 0.5122, 0.6436], ["O", 0.2768, 0.9994, 0.6344], ["O", 0.5441, 0.4345, 0.9325], ["O", 0.033, 0.6664, 0.5389], ["O", 0.9355, 0.3107, 0.8746], ["Mg", 0.7422, 0.6963, 0.7504], ["Mg", 0.5838, 0.6001, 0.92], ["O", 0.5631, 0.4765, 0.4934], ["Mg", 0.5706, 0.2574, 0.5953], ["O", 0.6302, 0.1755, 0.967], ["O", 0.6995, 0.2187, 0.7806], ["Al", 0.9874, 0.6654, 0.7779], ["Al", 0.2795, 0.3888, 0.6175], ["O", 0.1697, 0.2582, 0.8047], ["Al", 0.7929, 0.7783, 0.8448], ["O", 0.9927, 0.9431, 0.5769], ["Mg", 0.8339, 0.2044, 0.8316], ["O", 0.5369, 0.0229, 0.8734], ["Mg", 0.3445, 0.8571, 0.6613], ["O", 0.1456, 0.635, 0.4606], ["O", 0.1581, 0.1332, 0.9846], ["Al", 0.9381, 0.6081, 0.6104], ["Mg", 0.1946, 0.55, 0.8993], ["O", 0.766, 0.3781, 0.7157], ["O", 0.0438, 0.4339, 0.4961], ["O", 0.7612, 0.9915, 0.9328], ["O", 0.4548, 0.6806, 0.5436], ["Mg", 0.6324, 0.8048, 0.6798], ["O", 0.8784, 0.1509, 0.7166], ["O", 0.9502, 0.7978, 0.9544], ["O", 0.1814, 0.2046, 0.4793], ["Al", 0.3539, 0.6311, 0.5819], ["Mg", 0.0363, 0.1809, 0.7686], ["O", 0.706, 0.4509, 0.8022], ["O", 0.5968, 0.1591, 0.4671], ["O", 0.0249, 0.293, 0.9478], ["Mg", 0.6671, 0.31, 0.9232], ["Mg", 0.8776, 0.9711, 0.7119], ["O", 0.8943, 0.3122, 0.6464], ["O", 0.1993, 0.7953, 0.7953], ["O", 0.1793, 0.1868, 0.8937], ["Mg", 0.0582, 0.3926, 0.819], ["Al", 0.7016, 0.6962, 0.6017], ["Mg", 0.2814, 0.7587, 0.9454], ["Al", 0.3968, 0.4018, 0.9226], ["O", 0.2342, 0.5777, 0.5478], ["Mg", 0.011, 0.2612, 0.489], ["O", 0.4778, 0.9532, 0.5541], ["Al", 0.4444, 0.9972, 0.8289], ["O", 0.8583, 0.7396, 0.5934], ["O", 0.9022, 0.7842, 0.8002], ["O", 0.065, 0.1486, 0.6371], ["O", 0.1824, 0.4576, 0.6562], ["O", 0.4743, 0.3507, 0.8094], ["O", 0.697, 0.2931, 0.5524], ["O", 0.4106, 0.5959, 0.7878], ["O", 0.5527, 0.5645, 0.8596], ["O", 0.3014, 0.721, 0.6234], ["Mg", 0.2369, 0.6302, 0.7713], ["Al", 0.6912, 0.5766, 0.835], ["Al", 0.4108, 0.993, 0.7334], ["O", 0.6729, 0.8349, 0.8776], ["Mg", 0.447, 0.8372, 0.5106], ["O", 0.0171, 0.1202, 0.8377], ["Mg", 0.5101, 0.7659, 0.7925], ["O", 0.9636, 0.1919, 0.5486], ["Mg", 0.0165, 0.2931, 0.5988], ["Al", 0.8262, 0.4286, 0.7653], ["O", 0.3978, 0.9639, 0.4698], ["Mg", 0.4557, 0.2982, 0.7045], ["Al", 0.6012, 0.0562, 0.668], ["Mg", 0.2033, 0.6295, 0.6646], ["O", 0.8666, 0.8487, 0.4768], ["Mg", 0.2122, 0.2682, 0.9479], ["Mg", 0.2491, 0.1214, 0.6784], ["O", 0.2667, 0.9262, 0.7194], ["O", 0.5896, 0.6589, 0.6401], ["O", 0.4031, 0.4924, 0.609], ["O", 0.5014, 0.4753, 0.6959], ["Mg", 0.8428, 0.9196, 0.6187], ["O", 0.1771, 0.3599, 0.5738], ["O", 0.3341, 0.4592, 0.8732], ["O", 0.3842, 0.3475, 0.4667], ["O", 0.6778, 0.7142, 0.8068], ["Al", 0.1429, 0.8785, 0.7513], ["Al", 0.4485, 0.5927, 0.7292], ["O", 0.9975, 0.0488, 0.9229], ["Al", 0.9377, 0.4045, 0.9204], ["O", 0.2549, 0.8098, 0.4962], ["Al", 0.5814, 0.6157, 0.5186], ["Al", 0.1702, 0.6874, 0.5133], ["O", 0.3154, 0.385, 0.7383], ["O", 0.7965, 0.0285, 0.8398]]}, "structure_after_r2scan": {"lattice_angstrom": [[11.115, 0.0, 0.0], [0.0, 11.115, 0.0], [0.0, 0.0, 31.572]], "sites_fractional": [["Ga", 0.9592, 0.951, 0.4465], ["Ga", 0.2609, 0.2713, 0.4353], ["Ga", 0.031, 0.5132, 0.4452], ["Ga", 0.24, 0.7551, 0.4368], ["Ga", 0.5023, 0.0363, 0.4387], ["Ga", 0.7244, 0.2227, 0.4381], ["Ga", 0.4819, 0.4638, 0.441], ["Ga", 0.7309, 0.7732, 0.4486], ["P", 0.1231, 0.3828, 0.3949], ["As", 0.3685, 0.1338, 0.3904], ["P", 0.1137, 0.8763, 0.3969], ["As", 0.3843, 0.6273, 0.4002], ["P", 0.6256, 0.3712, 0.3955], ["As", 0.8734, 0.1097, 0.398], ["P", 0.623, 0.8904, 0.3983], ["As", 0.8649, 0.6236, 0.4062], ["Ga", 0.003, 0.2468, 0.3534], ["Ga", 0.2408, 0.9989, 0.3518], ["Ga", 0.9956, 0.7414, 0.3547], ["Ga", 0.2497, 0.5066, 0.3525], ["Ga", 0.5065, 0.2522, 0.3501], ["Ga", 0.7445, 0.9984, 0.3509], ["Ga", 0.5097, 0.7544, 0.3541], ["Ga", 0.7481, 0.5021, 0.3544], ["P", 0.125, 0.125, 0.308], ["As", 0.375, 0.375, 0.308], ["P", 0.125, 0.625, 0.308], ["As", 0.375, 0.875, 0.308], ["P", 0.625, 0.125, 0.308], ["As", 0.875, 0.375, 0.308], ["P", 0.625, 0.625, 0.308], ["As", 0.875, 0.875, 0.308], ["Ga", 0.0044, 0.0, 0.264], ["Ga", 0.2456, 0.25, 0.264], ["Ga", 0.0044, 0.5, 0.264], ["Ga", 0.2456, 0.75, 0.264], ["Ga", 0.5044, 0.0, 0.264], ["Ga", 0.7456, 0.25, 0.264], ["Ga", 0.5044, 0.5, 0.264], ["Ga", 0.7456, 0.75, 0.264], ["P", 0.125, 0.375, 0.22], ["As", 0.375, 0.125, 0.22], ["P", 0.125, 0.875, 0.22], ["As", 0.375, 0.625, 0.22], ["P", 0.625, 0.375, 0.22], ["As", 0.875, 0.125, 0.22], ["P", 0.625, 0.875, 0.22], ["As", 0.875, 0.625, 0.22], ["Ga", 0.0044, 0.25, 0.176], ["Ga", 0.2456, 0.0, 0.176], ["Ga", 0.0044, 0.75, 0.176], ["Ga", 0.2456, 0.5, 0.176], ["Ga", 0.5044, 0.25, 0.176], ["Ga", 0.7456, 0.0, 0.176], ["Ga", 0.5044, 0.75, 0.176], ["Ga", 0.7456, 0.5, 0.176], ["P", 0.125, 0.125, 0.132], ["As", 0.375, 0.375, 0.132], ["P", 0.125, 0.625, 0.132], ["As", 0.375, 0.875, 0.132], ["P", 0.625, 0.125, 0.132], ["As", 0.875, 0.375, 0.132], ["P", 0.625, 0.625, 0.132], ["As", 0.875, 0.875, 0.132], ["Ga", 0.9983, 0.0031, 0.0884], ["Ga", 0.249, 0.2492, 0.088], ["Ga", 0.003, 0.4999, 0.0889], ["Ga", 0.2496, 0.7478, 0.0884], ["Ga", 0.5106, 0.995, 0.0876], ["Ga", 0.7422, 0.2523, 0.0854], ["Ga", 0.5071, 0.4983, 0.0878], ["Ga", 0.7498, 0.7503, 0.084], ["P", 0.1234, 0.3746, 0.0452], ["As", 0.383, 0.1215, 0.046], ["P", 0.1223, 0.8755, 0.049], ["As", 0.383, 0.6252, 0.0429], ["P", 0.616, 0.3734, 0.0408], ["As", 0.8659, 0.1196, 0.039], ["P", 0.6278, 0.8839, 0.0363], ["As", 0.8793, 0.6156, 0.0412], ["Ga", 0.0231, 0.2237, 0.003], ["Ga", 0.2424, 0.0012, 0.0077], ["Ga", 0.0236, 0.7416, 0.0036], ["Ga", 0.2266, 0.5191, 0.0036], ["Ga", 0.4939, 0.2398, 0.9948], ["Ga", 0.7115, 0.0409, 0.9878], ["Ga", 0.5326, 0.7275, 0.9969], ["Ga", 0.7377, 0.4981, 0.9966], ["O", 0.0309, 0.9838, 0.7645], ["O", 0.3863, 0.2573, 0.9501], ["O", 0.8296, 0.2353, 0.4831], ["Al", 0.7622, 0.394, 0.6627], ["O", 0.2974, 0.6407, 0.7162], ["Al", 0.4301, 0.4828, 0.8329], ["Al", 0.6033, 0.9795, 0.5749], ["Mg", 0.9369, 0.6786, 0.9069], ["O", 0.3103, 0.2733, 0.6575], ["O", 0.7956, 0.5303, 0.639], ["Mg", 0.5193, 0.293, 0.5067], ["O", 0.0827, 0.5495, 0.8011], ["O", 0.9521, 0.4684, 0.5822], ["Al", 0.788, 0.1816, 0.5343], ["O", 0.6242, 0.3841, 0.631], ["Al", 0.9675, 0.2008, 0.6789], ["O", 0.4604, 0.7331, 0.9423], ["O", 0.7306, 0.0462, 0.5521], ["Al", 0.7248, 0.2084, 0.7293], ["Mg", 0.1647, 0.0121, 0.9214], ["Mg", 0.7522, 0.4414, 0.577], ["O", 0.9735, 0.8973, 0.6672], ["O", 0.1971, 0.0748, 0.5518], ["O", 0.2722, 0.9238, 0.9575], ["O", 0.4826, 0.9364, 0.7784], ["Mg", 0.9149, 0.798, 0.5399], ["O", 0.2148, 0.7152, 0.8908], ["Al", 0.1805, 0.1179, 0.8409], ["Al", 0.8989, 0.9216, 0.926], ["Al", 0.0117, 0.1816, 0.8951], ["O", 0.4868, 0.9322, 0.6876], ["Mg", 0.4974, 0.8478, 0.8968], ["Al", 0.0388, 0.0504, 0.5458], ["O", 0.4172, 0.2365, 0.5573], ["O", 0.0955, 0.2409, 0.7111], ["Mg", 0.957, 0.9455, 0.8272], ["O", 0.3628, 0.1366, 0.7275], ["O", 0.8649, 0.5651, 0.7578], ["Al", 0.0739, 0.4953, 0.5467], ["O", 0.8046, 0.7717, 0.7062], ["O", 0.0497, 0.7374, 0.7354], ["O", 0.9084, 0.8372, 0.8791], ["Mg", 0.2285, 0.0071, 0.491], ["O", 0.5994, 0.1809, 0.6969], ["O", 0.6767, 0.5893, 0.5594], ["O", 0.6078, 0.7358, 0.4857], ["O", 0.5493, 0.0849, 0.6156], ["Al", 0.6845, 0.9885, 0.8789], ["Al", 0.2366, 0.8181, 0.8497], ["O", 0.6639, 0.8519, 0.5993], ["O", 0.9179, 0.3104, 0.7856], ["O", 0.02, 0.5285, 0.9109], ["O", 0.0437, 0.0054, 0.4923], ["O", 0.3291, 0.0968, 0.82], ["Al", 0.2078, 0.3506, 0.6994], ["Al", 0.6195, 0.3022, 0.8188], ["O", 0.3966, 0.8373, 0.846], ["O", 0.5555, 0.6949, 0.7331], ["O", 0.259, 0.4514, 0.9509], ["Mg", 0.327, 0.2459, 0.7832], ["Al", 0.956, 0.7518, 0.6896], ["O", 0.6559, 0.631, 0.9762], ["O", 0.1711, 0.9577, 0.8613], ["Mg", 0.3564, 0.0549, 0.5849], ["O", 0.0213, 0.6494, 0.6547], ["O", 0.6844, 0.2585, 0.8663], ["O", 0.1578, 0.6594, 0.982], ["O", 0.7963, 0.4158, 0.9487], ["O", 0.7251, 0.9681, 0.6706], ["Mg", 0.0905, 0.9682, 0.6266], ["Mg", 0.2539, 0.2464, 0.5351], ["O", 0.7953, 0.6199, 0.8716], ["Al", 0.5252, 0.5082, 0.6445], ["O", 0.2652, 0.9923, 0.6353], ["O", 0.5413, 0.4323, 0.9351], ["O", 0.0203, 0.6597, 0.5343], ["O", 0.9387, 0.3139, 0.8747], ["Mg", 0.7317, 0.6813, 0.7516], ["Mg", 0.5838, 0.5974, 0.9205], ["O", 0.5586, 0.4746, 0.4928], ["Mg", 0.5599, 0.2506, 0.5946], ["O", 0.6284, 0.1744, 0.9688], ["O", 0.6895, 0.2066, 0.7823], ["Al", 0.9789, 0.656, 0.7806], ["Al", 0.2684, 0.3848, 0.6191], ["O", 0.1612, 0.2483, 0.8053], ["Al", 0.785, 0.7722, 0.8468], ["O", 0.9792, 0.9352, 0.5772], ["Mg", 0.8294, 0.1928, 0.8322], ["O", 0.5302, 0.0184, 0.8737], ["Mg", 0.3336, 0.8513, 0.6623], ["O", 0.1461, 0.6272, 0.4596], ["O", 0.1549, 0.1304, 0.9857], ["Al", 0.9231, 0.5948, 0.6167], ["Mg", 0.1895, 0.5456, 0.9005], ["O", 0.7553, 0.3655, 0.7176], ["O", 0.0368, 0.4275, 0.4968], ["O", 0.753, 0.9878, 0.9334], ["O", 0.4444, 0.6748, 0.544], ["Mg", 0.6211, 0.7951, 0.6836], ["O", 0.8669, 0.1374, 0.7171], ["O", 0.9448, 0.7983, 0.9571], ["O", 0.1797, 0.2015, 0.4799], ["Al", 0.3431, 0.6268, 0.5829], ["Mg", 0.0302, 0.1714, 0.7689], ["O", 0.7007, 0.4412, 0.8039], ["O", 0.5906, 0.1587, 0.4664], ["O", 0.0204, 0.2885, 0.9481], ["Mg", 0.6639, 0.3064, 0.9245], ["Mg", 0.8607, 0.959, 0.7122], ["O", 0.8796, 0.2974, 0.6467], ["O", 0.1938, 0.7842, 0.7974], ["O", 0.1747, 0.1799, 0.8944], ["Mg", 0.047, 0.38, 0.8207], ["Al", 0.6878, 0.6961, 0.6002], ["Mg", 0.2778, 0.7542, 0.9474], ["Al", 0.3939, 0.3996, 0.9243], ["O", 0.2209, 0.5763, 0.5497], ["Mg", 0.0059, 0.2536, 0.489], ["O", 0.4639, 0.9487, 0.5538], ["Al", 0.4383, 0.9904, 0.8292], ["O", 0.8494, 0.726, 0.5968], ["O", 0.8973, 0.7746, 0.8036], ["O", 0.0546, 0.1392, 0.6381], ["O", 0.1719, 0.4508, 0.6581], ["O", 0.4688, 0.3404, 0.8116], ["O", 0.6866, 0.2932, 0.5523], ["O", 0.4031, 0.5853, 0.7898], ["O", 0.5476, 0.5548, 0.8608], ["O", 0.2911, 0.7147, 0.6251], ["Mg", 0.2282, 0.6186, 0.7738], ["Al", 0.686, 0.568, 0.8364], ["Al", 0.4007, 0.9844, 0.7342], ["O", 0.6636, 0.8282, 0.8791], ["Mg", 0.4358, 0.8326, 0.5103], ["O", 0.0065, 0.1155, 0.8405], ["Mg", 0.5021, 0.7574, 0.7939], ["O", 0.9528, 0.1878, 0.5492], ["Mg", 0.0068, 0.2866, 0.6], ["Al", 0.8189, 0.4181, 0.7663], ["O", 0.3892, 0.9598, 0.4691], ["Mg", 0.4465, 0.29, 0.7048], ["Al", 0.59, 0.046, 0.6676], ["Mg", 0.1944, 0.6222, 0.667], ["O", 0.8598, 0.8455, 0.4773], ["Mg", 0.2098, 0.2632, 0.9482], ["Mg", 0.2372, 0.1158, 0.6785], ["O", 0.2588, 0.9139, 0.7209], ["O", 0.5824, 0.6564, 0.6403], ["O", 0.3922, 0.4888, 0.6103], ["O", 0.4936, 0.4688, 0.6968], ["Mg", 0.833, 0.9067, 0.6203], ["O", 0.1666, 0.3552, 0.5757], ["O", 0.3292, 0.4522, 0.8749], ["O", 0.381, 0.3482, 0.465], ["O", 0.6714, 0.7055, 0.8083], ["Al", 0.1368, 0.8689, 0.754], ["Al", 0.4381, 0.5819, 0.7312], ["O", 0.9895, 0.0476, 0.925], ["Al", 0.9346, 0.4032, 0.9216], ["O", 0.2445, 0.8072, 0.4964], ["Al", 0.5724, 0.6124, 0.5188], ["Al", 0.1618, 0.6819, 0.5125], ["O", 0.3075, 0.3757, 0.7395], ["O", 0.7888, 0.017, 0.8399]]}, "definitions": "The barrier for holes is the channel's valence edge less the insulator's, and that for electrons is the insulator's conduction edge less the channel's. By our own rule, the glass's valence edge passes over one filled level for every 20 anions, which in oxides usually puts it 0.2 to 0.7 eV under the highest, and with nitrogen can put it further. Its conduction edge passes over up to as many empty levels that are spread over fewer than ten atoms.", "run_times": ["r²SCAN and HSE06 on the channel's crystal in our DFT code (8 atoms): 49 s on 16 vCPUs (AMD EPYC).", "melt, quench and vibrations of the glass with PET-MAD, 6 runs (126 atoms): 1,269 to 2,663 s each on 4 vCPUs (AMD EPYC, Intel Xeon).", "r²SCAN relaxation of the glass in our DFT code, 6 runs (126 atoms): 90 to 244 s each on 16 vCPUs (AMD EPYC, Intel Xeon).", "levels of the glass in our DFT code, once with HSE06 and twice with dielectric-dependent PBE0, 6 runs (126 atoms): 185 to 324 s each on 16 vCPUs (AMD EPYC).", "melt and quench of the insulator on the channel with PET-MAD, 10 runs (253 atoms): 634 to 1,503 s each on 16 vCPUs (AMD EPYC, Intel Xeon).", "r²SCAN relaxation of the stack in our DFT code, 10 runs (253 atoms): 143 to 436 s each on 16 vCPUs (AMD EPYC, Intel Xeon)."]}